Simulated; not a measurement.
{"stack_from_the_bottom_up": "Cu(111) | Al3W-terminated Al5W(10-10)", "subject": "The electrical resistance and the adhesion of a clean, sharp join of two conductors, as at the floor of a via in a chip's wiring.", "series": ["Sharp joins with Cu(111) (what changes is the other conductor, and with it the match of the lattices)", "Sharp joins with Al3W-terminated Al5W(10-10) (what changes is the other conductor, and with it the match of the lattices)"], "method": {"structure": "Plane-wave PAW r²SCAN in our DFT code, at 0 K, with a smooth cutoff centred on 450 eV and no spin–orbit coupling. The slab has 64 atoms and 44 Å², with vacuum beyond it and a dipole correction. Its crystals share one plane lattice, at which each bulk was relaxed along the normal. Each lead's outer planes keep that bulk's spacing, and the upper ones move as one block. The rest was relaxed with 18 k-points in the plane and 0.2 eV of Gaussian smearing, without spin.", "search": "The learned potentials PET-MAD-XS and PET-MAD proposed forms, in 450 relaxations and short anneals. Those varied each crystal's translation and twin, and the number of each lead's atoms at its face (by whole formula units), which come from or go to its bulk. 2 of 2 independent searches ended within 0.01 J/m² of PET-MAD's lowest. r²SCAN relaxed 6 forms, and the lowest that kept both leads' crystals whole is given. The faces, their terminations and orientation, and the repeat were chosen, and not searched. The interfaces were kept sharp, so mixing and reaction weren't tried.", "resistance": "Landauer transmission at zero bias between two semi-infinite perfect crystals, from plane-wave PAW DFT in our DFT code, in r²SCAN, PBEsol, LAK (the meta-GGA of Lebeda, Aschebrock and Kümmel) and PBEsol+SOC (with spin–orbit coupling), all on one structure. The junction's potential comes from a slab of 136 atoms, with about 15 Å or more of each crystal, k-points that span 38 Å or more, a Gaussian smearing of 0.1 eV and no search for lower electronic states. Each crystal's potential comes from a bulk run of its own. The plane waves fade out smoothly around 450 eV in r²SCAN, 360 eV in PBEsol, 570 eV in LAK and 360 eV in PBEsol+SOC. The conductance per area, G, is averaged over the electrons' energies at 300 K, with the atoms at rest, and is summed over 122 inequivalent k-points in r²SCAN, on a fixed mesh of 20×12. With G₁ and G₂ the perfect crystals' ballistic conductances, the specific resistance is 1/G − (1/G₁ + 1/G₂)/2, a formula that takes the arriving electrons' directions to be randomised. 1 fΩ m² is 10⁻¹⁵ Ω m².", "adhesion": "The work of adhesion parts two materials. A bare lead is left with a perfect, pure face, for which any atoms come from or go to its bulk. Each half keeps the stack's plane lattice, and was shaken and relaxed by r²SCAN, with no search for reconstructions. The energies are single points with 38 k-points and 0.15 eV of smearing, extrapolated to none, each with a search for lower electronic states, which tries other magnetic orders in r²SCAN only. PBEsol and RPBE use r²SCAN's structures, scaled evenly to their own mean volume of the two leads."}, "checks_and_errors": {"resistance": "This method missed its lab check. On sharp joins of 27 pairs of elemental metals, the main method differed from the resistances measured in cold, mostly sputtered multilayers by a factor of 1.8 on average, with 16 too high, and several off by over threefold. A magnet counted by a quarter of the sum of its two spins' resistances. Without the 4 pairs that mix most in those samples the mean factor was 1.6. Where two pairs' measurements differ by over 75%, it ordered them rightly 83% of the time. Through a layer of h-BN it was many orders of magnitude under the one measurement, whose transferred sheet may not have been in clean contact. We found no usable measurement for a conducting liner, a residue or a compound's join. As a second code, SIESTA with TBtrans repeated 88 of our smaller junctions in PBEsol, on the same structures and by the same formula. Of those, 53 had a liner or residue, and 81 were drawn at random. It gave no result on 2 more. It hadn't finished 2 more. Our DFT code's whole resistance differed from SIESTA's by a median 1.9%, and by at most 17%.", "adhesion": "Works of adhesion missed our lab check, on 12 similar pairs, nearly all with Cu. Clean cells at 0 K differed from the measurements, most of which were made hot, by 99% of their size on average (10 too high).", "our_tests_of_these_stacks": "In 12 stacks, longer leads with refined k-points moved the resistance by under 4%, but by 9% through graphene. In eight, denser k-points moved the work by under 1%. Relaxing 4 Å more of each lead moved the work by up to 3%, and the resistance by up to 4% in six joins and by 5, 9 and 21% through three crystalline films. In 12 joins drawn at random, a search of twice the effort from another seed found a form over 0.01 J/m² lower once, by 0.02 J/m². Another orientation can change both values far more. ", "limits": "A real join is often rough, mixed or contaminated. A small repeat has no widely spaced misfit dislocations, and fixes the crystals' orientation and strain."}, "layers_in_r²SCAN": {"lower Cu": {"crystal": "fcc", "surface_cells": 8, "principal_strains_in_the_plane_percent": [0.4, -1.9], "strain_along_the_normal_percent": 0.5}, "upper Al5W": {"crystal": "space group P6_322", "surface_cells": 1, "principal_strains_in_the_plane_percent": [1.9, -0.4], "strain_along_the_normal_percent": -0.4, "least_angle_between_its_closest_rows_and_those_of_the_crystal_below_deg": 8}, "atoms_added_to_the_lower_and_the_upper_lead's_perfect_face": [-4, 0]}, "resistance": {"by_method": {"r²SCAN": {"specific_resistance_fOhm_m2": 3.03, "conductance_per_fOhm_m2": 0.1975, "perfect_crystal's_ballistic_conductance_per_fOhm_m2": {"lower Cu": 1.12, "upper Al5W": 0.315}, "percent_of_channels_reflected": {"lower Cu": 82.3, "upper Al5W": 37.4}, "percent_that_must_reflect_for_want_of_a_channel_at_the_same_wavevector_of_this_cell": {"lower Cu": 72.0, "upper Al5W": 0.0}, "change_in_the_resistance_on_every_other_k_point_percent": -2.3}, "PBEsol": {"specific_resistance_fOhm_m2": 3.0, "conductance_per_fOhm_m2": 0.1988, "perfect_crystal's_ballistic_conductance_per_fOhm_m2": {"lower Cu": 1.12, "upper Al5W": 0.317}, "percent_of_channels_reflected": {"lower Cu": 82.2, "upper Al5W": 37.2}, "percent_that_must_reflect_for_want_of_a_channel_at_the_same_wavevector_of_this_cell": {"lower Cu": 72.0, "upper Al5W": 0.0}, "change_in_the_resistance_on_every_other_k_point_percent": -2.1}, "LAK": {"specific_resistance_fOhm_m2": 3.01, "conductance_per_fOhm_m2": 0.199, "perfect_crystal's_ballistic_conductance_per_fOhm_m2": {"lower Cu": 1.12, "upper Al5W": 0.32}, "percent_of_channels_reflected": {"lower Cu": 82.2, "upper Al5W": 37.8}, "percent_that_must_reflect_for_want_of_a_channel_at_the_same_wavevector_of_this_cell": {"lower Cu": 71.0, "upper Al5W": 0.0}, "change_in_the_resistance_on_every_other_k_point_percent": -2.9}, "PBEsol+SOC": {"specific_resistance_fOhm_m2": 2.93, "conductance_per_fOhm_m2": 0.2021, "perfect_crystal's_ballistic_conductance_per_fOhm_m2": {"lower Cu": 1.12, "upper Al5W": 0.318}, "percent_of_channels_reflected": {"lower Cu": 81.9, "upper Al5W": 36.4}, "percent_that_must_reflect_for_want_of_a_channel_at_the_same_wavevector_of_this_cell": {"lower Cu": 72.0, "upper Al5W": 0.0}, "change_in_the_resistance_on_every_other_k_point_percent": -2.5}}, "range_across_methods_as_percent_of_their_mean": 3.4, "what_it_adds_to_a_via_of_10_by_10_nm_in_r²SCAN_ohm": 30.3, "specific_resistance_if_the_join_scattered_every_electron_at_random_from_r²SCAN's_leads_fOhm_m2": 2.03}, "adhesion": {"lower Cu | upper Al5W": {"work_of_adhesion_J_m2": {"r²SCAN": 2.87, "PBEsol": 3.07, "RPBE": 2.23}, "work_functions_of_the_parted_faces_in_r²SCAN_eV": {"lower half": 4.88, "upper half": 4.16}}}, "other_low_forms": [{"r²SCAN_energy_over_the_given_form_J_m2": 0.011, "r²SCAN_specific_resistance_fOhm_m2": 3.11, "doubts": ["Some of these results are doubtful; see the notes after them."], "notes_on_the_results": {"doubts": ["In r²SCAN: a crystal's potential in the slab strays from its bulk's by over 0.15 eV somewhere, so the slab may be too short."]}}], "bonds_and_charges_in_r²SCAN": {"lower Cu | upper Al5W": {"spacing_of_the_two_first_layers_A": 0.85, "their_ranges_of_heights_A": [0.12, 0.32], "pairs_of_the_two_materials": {"Cu-Al": {"shortest_A": 2.38, "within_3.04_A": {"per_nm2": 43.5, "mean_A": 2.61}}, "Cu-W": {"shortest_A": 2.51, "within_3.32_A": {"per_nm2": 16.0, "mean_A": 2.79}}}, "atoms_at_the_interface": {"lower Cu": {"Cu": {"atoms": 4, "mean_bader_charge_e": -0.93}}, "upper Al5W": {"Al": {"atoms": 3, "mean_bader_charge_e": 1.26}, "W": {"atoms": 1, "mean_bader_charge_e": -2.22}}}}, "the leads' deeper relaxed planes": {"lower Cu": {"Cu": {"atoms": 16, "mean_bader_charge_e": -0.01}}, "upper Al5W": {"Al": {"atoms": 10, "mean_bader_charge_e": 0.95}, "W": {"atoms": 2, "mean_bader_charge_e": -3.45}}}, "net_bader_charge_e_per_nm2": {"lower Cu": -9.0, "upper Al5W": 9.0}}, "notes": ["In r²SCAN: a crystal's potential in the slab strays from its bulk's by over 0.15 eV somewhere, so the slab may be too short."], "structure": {"about": "The relaxed slab. Its first 16 atoms and its next 12 are perfect crystal, which the lower and the upper lead continue.", "cell_A": [[4.963, 0.0, 0.0], [0.0, 8.7961, 0.0], [0.0, 0.0, 32.0]], "atoms_A": [["Cu", 0.0, 3.04, 8.575], ["Cu", 3.722, 5.239, 8.575], ["Cu", 2.481, 7.438, 8.575], ["Cu", 1.241, 0.841, 8.575], ["Cu", 2.481, 3.04, 8.575], ["Cu", 1.241, 5.239, 8.575], ["Cu", 0.0, 7.438, 8.575], ["Cu", 3.722, 0.841, 8.575], ["Cu", 3.722, 3.8, 6.5], ["Cu", 2.481, 6.0, 6.5], ["Cu", 1.241, 8.199, 6.5], ["Cu", 0.0, 1.601, 6.5], ["Cu", 1.241, 3.8, 6.5], ["Cu", 0.0, 6.0, 6.5], ["Cu", 3.722, 8.199, 6.5], ["Cu", 2.481, 1.601, 6.5], ["Al", 2.049, 2.817, 21.182], ["Al", 0.338, 7.208, 21.182], ["Al", 3.675, 5.012, 21.2], ["W", 3.675, 0.614, 21.198], ["Al", 1.193, 0.614, 22.603], ["Al", 1.193, 5.012, 22.594], ["Al", 2.857, 7.211, 22.599], ["Al", 4.493, 2.813, 22.599], ["Al", 3.675, 0.614, 23.997], ["W", 3.675, 5.012, 23.999], ["Al", 2.049, 2.81, 24.015], ["Al", 0.338, 7.215, 24.015], ["Cu", 2.538, 1.55, 12.798], ["Cu", 1.161, 3.659, 12.713], ["Cu", 4.847, 5.963, 12.89], ["Cu", 3.771, 8.186, 12.745], ["Cu", 0.013, 1.501, 12.587], ["Cu", 3.623, 3.782, 12.823], ["Cu", 2.414, 5.893, 12.659], ["Cu", 1.274, 8.062, 12.607], ["Cu", 1.255, 2.278, 10.621], ["Cu", 4.936, 4.493, 10.694], ["Cu", 3.709, 6.684, 10.676], ["Cu", 2.496, 0.093, 10.637], ["Cu", 3.715, 2.304, 10.651], ["Cu", 2.46, 4.464, 10.648], ["Cu", 1.211, 6.648, 10.619], ["Cu", 0.001, 0.063, 10.6], ["Al", 3.648, 0.61, 15.501], ["W", 3.701, 5.017, 15.671], ["Al", 2.168, 2.841, 15.352], ["Al", 0.223, 7.203, 15.385], ["Al", 4.527, 2.832, 17.054], ["Al", 2.815, 7.195, 17.044], ["Al", 1.198, 5.007, 17.028], ["W", 1.189, 0.619, 17.06], ["Al", 3.672, 0.613, 18.404], ["Al", 3.677, 5.013, 18.393], ["Al", 0.347, 7.208, 18.347], ["Al", 2.038, 2.812, 18.358], ["Al", 1.192, 0.613, 19.799], ["W", 1.195, 5.013, 19.791], ["Al", 4.526, 2.803, 19.823], ["Al", 2.822, 7.223, 19.82], ["Cu", 1.144, 0.615, 14.553], ["Cu", 1.252, 5.039, 14.651], ["Cu", 4.724, 2.73, 14.669], ["Cu", 2.626, 7.273, 14.648]]}, "run_times": ["r²SCAN relaxation of a bulk crystal, in our DFT code (1 atoms): 5 s on 8 vCPUs (AMD EPYC).", "r²SCAN relaxation of a bulk crystal, in our DFT code (12 atoms): 15 s on 16 vCPUs (Intel Xeon).", "r²SCAN relaxation of the bulk crystals on their common plane lattice, in our DFT code (12 atoms): 56 s on 16 vCPUs (AMD EPYC).", "search for the stack's forms with the learned potentials PET-MAD-XS and PET-MAD, 2 runs (64 atoms): 290 to 409 s each on 16 vCPUs (AMD EPYC, Intel Xeon).", "r²SCAN relaxation of the stack, in our DFT code, 6 runs (63 to 68 atoms): 105 to 389 s each on 16 vCPUs (AMD EPYC).", "r²SCAN single point of a strained bulk crystal, in our DFT code (1 atoms): 26 s on 16 vCPUs (AMD EPYC).", "r²SCAN single point, in our DFT code, 4 runs (28 to 64 atoms): 160 to 2,849 s each on 16 vCPUs (AMD EPYC, Intel Xeon).", "r²SCAN relaxation of one of the parted halves, in our DFT code, 2 runs (28 to 40 atoms): 16 to 36 s each on 16 vCPUs (AMD EPYC).", "PBEsol relaxation of a bulk crystal, in our DFT code (1 atoms): 5 s on 8 vCPUs (AMD EPYC).", "PBEsol relaxation of a bulk crystal, in our DFT code (12 atoms): 31 s on 16 vCPUs (Intel Xeon).", "PBEsol single point, in our DFT code, 3 runs (28 to 64 atoms): 53 to 702 s each on 16 vCPUs (AMD EPYC, Intel Xeon).", "RPBE relaxation of a bulk crystal, in our DFT code (1 atoms): 5 s on 8 vCPUs (AMD EPYC).", "RPBE relaxation of a bulk crystal, in our DFT code (12 atoms): 12 s on 16 vCPUs (AMD EPYC).", "RPBE single point, in our DFT code, 3 runs (28 to 64 atoms): 192 to 361 s each on 16 vCPUs (AMD EPYC, Intel Xeon).", "PBEsol single point of a strained bulk crystal, in our DFT code (1 atoms): 55 s on 16 vCPUs (Intel Xeon).", "RPBE single point of a strained bulk crystal, in our DFT code (1 atoms): 34 s on 16 vCPUs (Intel Xeon).", "r²SCAN transmission in our DFT code, 2 runs (136 atoms): 51 to 54 s each on one H100.", "PBEsol transmission in our DFT code (136 atoms): 42 s on one H100.", "LAK transmission in our DFT code (136 atoms): 78 s on one H100.", "PBEsol+SOC transmission in our DFT code (136 atoms): 190 s on one H100."]}